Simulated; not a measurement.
{"formula": "Y2Cu5Al5", "space_group": "Pmmm", "property": "electric field gradients and quadrupole couplings", "method": {"name": "r²SCAN", "program": "dft", "known_error": "In our tests on 74 crystals, 83 quadrupole couplings of various elements lay typically 10% from the measured ones, and within 25% four times in five, though small ones can be far off."}, "notes": ["The gradients are for atoms at rest. Vzz is the tensor's principal value of largest size. A coupling is the size of eQVzz/h, for the isotope's tabulated quadrupole moment Q (Stone, IAEA, INDC(NDS)-0833, 2021). A site's number counts its element's sites in the structure's order."], "caution": "Some of these results are doubtful; see the notes after them.", "structure": {"cell": {"a": 4.069, "b": 5.271, "c": 8.977}, "sites": [["Y", "1a", 0, 0, 0], ["Y", "1g", 0, 0.5, 0.5], ["Cu", "1d", 0.5, 0, 0.5], ["Cu", "2q", 0, 0, 0.3373], ["Cu", "2r", 0, 0.5, 0.1674], ["Al", "1f", 0.5, 0.5, 0], ["Al", "4v", 0.5, 0.249, 0.2607]], "relaxed_in": "r²SCAN", "starting_structure": "a calculated one from the Alexandria database"}, "values": {"sites": {"Y1": {"Vzz_1e21_V_per_m2": 3.81, "asymmetry": 0.15}, "Y2": {"Vzz_1e21_V_per_m2": 3.5, "asymmetry": 0.03}, "Cu1": {"Vzz_1e21_V_per_m2": -3.59, "asymmetry": 0.2, "Vzz_axis": "along a", "isotope": "63Cu", "quadrupole_coupling_size_MHz": 19.1, "highest_NQR_line_MHz": 9.62}, "Cu2": {"Vzz_1e21_V_per_m2": 2.59, "asymmetry": 0.82, "Vzz_axis": "along b", "isotope": "63Cu", "quadrupole_coupling_size_MHz": 13.8, "highest_NQR_line_MHz": 7.63}, "Cu3": {"Vzz_1e21_V_per_m2": -0.87, "asymmetry": 0.23, "Vzz_axis": "along a", "isotope": "63Cu", "quadrupole_coupling_size_MHz": 4.65, "highest_NQR_line_MHz": 2.35}, "Al1": {"Vzz_1e21_V_per_m2": -0.78, "asymmetry": 0.55, "isotope": "27Al", "quadrupole_coupling_size_MHz": 2.75, "highest_NQR_line_MHz": 0.784}, "Al2": {"Vzz_1e21_V_per_m2": -0.52, "asymmetry": 0.95, "isotope": "27Al", "quadrupole_coupling_size_MHz": 1.86, "highest_NQR_line_MHz": 0.496}}}, "ground_state": {"method": "r²SCAN", "program": "dft", "energy_above_hull_meV_per_atom": 0, "magnetic_order": "none"}, "notes_on_the_results": {"notes": ["By Löwdin's projections, Cu1's d orbitals hold 9.72 electrons, and dxy + dx²−y² − (dxz + dyz)/2 − dz² is −0.04, with z along the axis of Vzz; Cu2's d orbitals hold 9.72 electrons, and dxy + dx²−y² − (dxz + dyz)/2 − dz² is 0.00, with z along the axis of Vzz; Cu3's d orbitals hold 9.70 electrons, and dxy + dx²−y² − (dxz + dyz)/2 − dz² is +0.04, with z along the axis of Vzz. These counts move charge from anions to cations, so they compare only between sites with like neighbours, and to about 0.03 electron. A positive imbalance makes Vzz more positive, but uneven p orbitals, which aren't counted, often outweigh it.", "At Y1, Y2, Al1 and Al2, a coarser mesh of k-points may change the gradient by up to a quarter, or by 0.04 × 10²¹ V/m² where it is small.", "Where the asymmetry is near 1, Vzz's sign and axis say little."]}, "run_times": {"this_property": ["r²SCAN single point with electric field gradients (12 atoms, 990 k-points): 18 s on 16 vCPUs (AMD EPYC).", "r²SCAN single point with electric field gradients (12 atoms, 448 k-points): 35 s on 4 vCPUs (AMD EPYC).", "r²SCAN single point (12 atoms, 448 k-points): 41 s on 4 vCPUs (AMD EPYC).", "Together these used 9.9 vCPU-minutes."]}}